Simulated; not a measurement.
{"formula": "Sm8CrTe13Cl", "space_group": "Cmc2_1", "property": "relaxed structure and formation energy", "method": {"name": "r²SCAN+rVV10", "program": "our DFT code"}, "notes": ["A learned potential took the relaxation's first steps, and DFT finished it. No distortion of lower symmetry was looked for, except any that an order of spins or orbitals brings, so the crystal may be unstable against one.", "The values with spin–orbit coupling rest on a further run, with no atom moved and the spins started along c. All the others leave it out. In our tests on six compounds, our DFT code and VASP differed by 0.01 eV per atom on average in the coupling's effect on the formation energy. The coupling's change in the states at the Fermi level is from a coarse mesh of k-points, which in our tests left it up to 0.06 per eV per atom off.", "The hull is built from a list of measured and predicted phases of these elements, in the same method. Most of those were relaxed by a learned potential and then loosely by DFT, which in a few left the potential's cell as it was.", "A label such as Sm1 counts that element's sites, in the structure's order.", "Our list of phases has no other structure of this formula, so none was compared.", "Sm is calculated as trivalent, with its 4f electrons held in the core, so their moment and levels are left out. Its PAW file is pslibrary's, regenerated with an added f projector that was set by agreement with VASP.", "Holding 4f in the core leaves false steps in formation energy from one lanthanide to the next. The energy above the hull mostly cancels these steps. A frozen 4f shell overstates the lanthanides' contraction.", "Its values with spin–orbit coupling are our DFT code's without it, plus the changes that VASP finds in r²SCAN, since our DFT code can't add it with our PAW files that hold 4f electrons in the core.", "r²SCAN+rVV10 can give a metal moments that are too large, or that the real one lacks, and can choose the wrong order."], "caution": "Some of these results are doubtful; see the notes after them.", "values": {"formation_energy_eV_per_atom": -1.657, "energy_above_hull_meV_per_atom": 0, "band_gap_eV": 0.0, "states_at_fermi_level_per_eV_per_atom": 0.05, "unenhanced_sommerfeld_coefficient_mJ_per_K2_per_mol_of_atoms": 0.12, "density_g_per_cm3": 7.23, "volume_Å3_per_atom": 29.43, "magnetic_order_without_4f_moments": "ferromagnetic", "kind_of_order_is_decided_in_this_method": false, "net_moment_without_4f_moments_μB_per_formula_unit": 2.98, "formation_energy_with_spin_orbit_eV_per_atom": -1.642, "band_gap_with_spin_orbit_eV": 0.0, "states_at_fermi_level_with_spin_orbit_per_eV_per_atom": 0.06, "dimensions_of_bonding": 3, "is_polar": true, "nearest_neighbours_Å": {"Cr–Te": 2.7, "Sm–Cl": 2.84, "Sm–Te": 3.12}, "neighbours": {"Sm1 and Sm3": "1 Cl at 2.98 to 3.16 Å and 7 Te at 3.16 to 3.33 Å", "Sm2, Sm4, Sm5 and Sm7": "8 Te at 3.15 to 3.58 Å", "Sm6": "7 Te at 3.12 to 3.18 Å", "Sm8": "2 Cl at 2.84 Å (96° apart) and 6 Te at 3.22 to 3.30 Å", "Cr": "6 Te (1 at 2.70, 1 at 2.72 and 4 at 2.77 Å) [CrTe₆ octahedron, angles 80 to 100°]", "Te1, Te3 and Te13": "5 Sm at 3.22 to 3.39 Å", "Te2, Te7 and Te12": "5 Sm at 3.14 to 3.35 Å", "Te4 and Te6": "2 Cr at 2.77 Å (100° apart) and 3 Sm at 3.12 to 3.58 Å", "Te5 and Te9": "1 Cr at 2.70 to 2.72 Å and 4 Sm at 3.20 to 3.23 Å", "Te8 and Te10": "5 Sm at 3.14 to 3.23 Å and 1 Te at 3.50 Å", "Te11": "5 Sm (4 at 3.21 and 1 at 3.30 Å)", "Cl": "4 Sm (2 at 2.84, 1 at 2.98 and 1 at 3.16 Å)"}, "lowest_mixture_of_other_formulas": [{"formula": "Sm2Te3", "space_group": "Pnma", "share_of_atoms": 0.761, "formation_energy_eV_per_atom": -1.72, "structure_is_from": "the Materials Project"}, {"formula": "SmTeCl", "space_group": "P4/nmm", "share_of_atoms": 0.13, "formation_energy_eV_per_atom": -2.191, "structure_is_by_analogy": true}, {"formula": "Cr2Te3", "space_group": "P-31c", "share_of_atoms": 0.109, "formation_energy_eV_per_atom": -0.454, "structure_is_from": "the Materials Project"}], "energy_above_that_mixture_meV_per_atom": -14}, "measured": ["Measured at 153 K: a = 4.228 Å, b = 26.575 Å and c = 23.829 Å (Tougait and Ibers, Inorganic Chemistry, 2000; COD 4321710). The relaxed volume is 1.1% larger. In the measured cell, the relaxed fractional coordinates put every atom within 0.03 Å of its measured place.", "Measured: volume 29.10 Å³/atom (153 K, diffraction)."], "structure": {"cell": {"a": 4.235, "b": 26.707, "c": 23.944}, "sites": [["Sm", "4a", 0, 0.0179, 0], ["Sm", "4a", 0, 0.0524, 0.3333], ["Sm", "4a", 0, 0.1072, 0.1617], ["Sm", "4a", 0, 0.1482, 0.4949], ["Sm", "4a", 0, 0.2746, 0.1826], ["Sm", "4a", 0, 0.3072, 0.5097], ["Sm", "4a", 0, 0.3676, 0.3426], ["Sm", "4a", 0, 0.4403, 0.1745], ["Cr", "4a", 0, 0.2913, 0.8366], ["Te", "4a", 0, 0.0626, 0.7769], ["Te", "4a", 0, 0.1306, 0.9408], ["Te", "4a", 0, 0.1441, 0.6363], ["Te", "4a", 0, 0.1732, 0.2734], ["Te", "4a", 0, 0.203, 0.7798], ["Te", "4a", 0, 0.2438, 0.4003], ["Te", "4a", 0, 0.2743, 0.0427], ["Te", "4a", 0, 0.3047, 0.6425], ["Te", "4a", 0, 0.3769, 0.8968], ["Te", "4a", 0, 0.4146, 0.5629], ["Te", "4a", 0, 0.4338, 0.037], ["Te", "4a", 0, 0.4498, 0.7359], ["Te", "4a", 0, 0.4819, 0.3989], ["Cl", "4a", 0, 0.0007, 0.6304]], "relaxed_in": "r²SCAN+rVV10", "before_relaxation": {"source": "a measured one from the Crystallography Open Database", "space_group": "Cmc2_1", "cell": {"a": 4.228, "b": 26.575, "c": 23.829}, "sites": [["Sm", "4a", 0, 0.018, 0], ["Sm", "4a", 0, 0.0526, 0.3333], ["Sm", "4a", 0, 0.1073, 0.1617], ["Sm", "4a", 0, 0.1482, 0.495], ["Sm", "4a", 0, 0.2747, 0.1822], ["Sm", "4a", 0, 0.3073, 0.5099], ["Sm", "4a", 0, 0.368, 0.3427], ["Sm", "4a", 0, 0.4402, 0.1747], ["Cr", "4a", 0, 0.2909, 0.8366], ["Te", "4a", 0, 0.0623, 0.7771], ["Te", "4a", 0, 0.1307, 0.9407], ["Te", "4a", 0, 0.1441, 0.636], ["Te", "4a", 0, 0.1733, 0.2735], ["Te", "4a", 0, 0.2026, 0.7794], ["Te", "4a", 0, 0.2444, 0.4001], ["Te", "4a", 0, 0.2742, 0.0423], ["Te", "4a", 0, 0.3046, 0.6429], ["Te", "4a", 0, 0.3768, 0.897], ["Te", "4a", 0, 0.4146, 0.563], ["Te", "4a", 0, 0.4335, 0.0367], ["Te", "4a", 0, 0.4492, 0.7361], ["Te", "4a", 0, 0.4821, 0.399], ["Cl", "4a", 0, 0.0002, 0.6294]]}}, "notes_on_the_results": {"notes": ["The states at the Fermi level are averaged over about 0.1 eV. Its bands overlap so little that this average may be what gives it most of them, so they and the Sommerfeld coefficient are only rough.", "Through its 6 to 8 Te and 0 to 2 Cl, each Sm shares faces with 2 to 5 Sm, edges with 4 to 10 Sm and 0 to 2 Cr, and corners with 4 to 7 Sm and 0 to 2 Cr. Through its 6 Te, Cr shares edges with 8 Sm and 2 Cr, and corners with 4 Sm.", "The formation energy is relative to rhombohedral Sm, antiferromagnetic bcc Cr, trigonal Te and Cl₂ molecules.", "The relaxed crystal is itself among the listed phases, one from the Materials Project, and the Materials Project or the COD lists a sample in its space group.", "The magnetic order is undecided, since the lowest states are too close to rank with confidence.", "It has no gap, as the valence and conduction bands overlap, by at least 0.14 eV.", "In VASP's r²SCAN it has no gap with spin–orbit coupling, as the valence and conduction bands, of both spins together, overlap by at least 0.16 eV. Without it there is none, as they overlap by at least 0.11 eV. The two overlaps come from different k-points, so a change in them needn't all be the coupling's.", "Its bands, in r²SCAN+rVV10, touch or overlap only slightly, and that functional can close a real gap."], "on_the_method": {"known_error": "On compounds with a large volume per atom in our tests, it missed measured formation enthalpies by 0.06 eV per atom and volumes by 1.7% on average. Its competing phases and elements may have used any of our builds. Put on one zero, their energies agreed within 0.13 meV per atom in nine of ten, but about one magnetic run in fifty ended in another state."}}, "run_times": {"relaxation_and_ground_state": ["The learned potential PET-OMat, first guess at the structure, which DFT may not use (46 atoms): 10 s on 4 vCPUs (AMD EPYC).", "Our DFT code, r²SCAN+rVV10 single point, 12 runs (spin-polarised): from 50 s (46 atoms, 12 k-points) to 7.0 min (92 atoms, 40 k-points, light settings) on 16 vCPUs (AMD EPYC), summing to 45 min.", "Our DFT code, r²SCAN+rVV10 relaxation (46 atoms, 40 k-points, spin-polarised, 5 steps): 4.2 min on 16 vCPUs (AMD EPYC).", "Our DFT code, r²SCAN+rVV10 single point with band energies, 2 runs (46 atoms, 96 k-points, spin-polarised): 3.8 min (bands at 10 k-points) and 7.1 min (bands at 72 k-points) on 16 vCPUs (AMD EPYC)."]}}